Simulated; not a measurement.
{"layers_of": "Cp", "formula": "C5H5", "series": "Only the coverage changes.", "abbreviations": {"Cp": "cyclopentadienyl, C5H5"}, "face": "CoSi₂(111)", "about": "Part of a network of reactions for the thermal atomic layer deposition of CoSi2 on itself. The slab was cut from the crystal at rev-vdW-DF2's lattice (a = 5.349 Å), and is 10.7 Å thick, with its lowest 50% of atoms held and Si outermost. In rev-vdW-DF2 it had the lowest surface energy of 18 endings of 9 low-index faces that aren't polar, each in its smallest cell, at chemical potentials midway between those of the film's equilibria with its two neighbouring solids. In rev-vdW-DF2's tests of this slab with Cl, CO and an adatom, a finer k-mesh than the energies' moved an energy of adsorption by up to 0.02 eV (1.6%), a wider cell (where the site was the same) by 0.01 eV (1.2%), and more held layers by 0.09 eV (7.5%), where the percentages are of those energies' mean size.", "method": "Plane-wave PAW DFT in our DFT code. rev-vdW-DF2 made the structures and vibrations, from starts that learned potentials proposed, and r²SCAN+rVV10, optB88-vdW and RPBE are single points on those structures. optB88-vdW is close kin to rev-vdW-DF2, so their agreement shows little. RPBE has no dispersion, so it binds large fragments too weakly, to the slab and to each other. A star marks what is adsorbed. Energies are electronic, with no zero-point energy unless they say so. PET-MAD ran with D3 dispersion. The slab is Co36Si72, with its lowest 54 atoms held, in a cell of 1.12 nm² by 30 Å, with a dipole correction. Its k-mesh is 2×2 shifted for structures and 3×3 shifted for energies, which are extrapolated from a Gaussian smearing of 0.2 eV. Each energy had a search for lower electronic states. rev-vdW-DF2's also tested for a magnet, and the other methods have spin only where it found one. Each layer is the lowest that was found with every copy whole and touching the slab, and with no atom of the slab over about 1.8 Å from its site. It has to repeat with the cell, so an order that doesn't fit is missed. Copies may not come within bonding distance, of about 1.25 single bonds, except by metal, Si or B atoms, or as bare P. Nothing here tests a layer against breaking up, or against a compound of the film. The cell holds only a few copies, and some counts can't pack evenly in it. So where the binding jumps, and by how much, depends on the cell as well as on the ligand. ", "known_errors": ["Against 9 binding energies of H, O and small molecules on Ru, Rh and Ir, derived from measurements, the mean absolute error was 0.33 eV (29% of the mean size) in rev-vdW-DF2, 0.49 (43%) in r²SCAN+rVV10, 0.33 (29%) in optB88-vdW and 0.29 (25%) in RPBE. In rev-vdW-DF2, all of them were too strong. RPBE's error is mostly that of NH₃ and two alkanes, which it binds too weakly or not at all. In rev-vdW-DF2, 7 differences between them of over 0.2 eV (0.61 on average) were 25% off, and 100% had the right sign. So rev-vdW-DF2 missed our pass mark (0.2 eV and 25%, with differences under 50% off and 85% right in sign). Trends between faces are barely tested. No measured case had a halogen, a precursor or a large ligand, or was on Mo or a compound.", "Against the 7 densest layers seen in vacuum on Ru and Rh, the mean absolute error was 0.10 of a layer (17% of the mean size) in rev-vdW-DF2, 0.14 (23%) in r²SCAN+rVV10, 0.10 (17%) in optB88-vdW and 0.08 (14%) in RPBE. Ours end where one more molecule binds by under 30 kT, partly at assumed temperatures, and Cl's and Br's were 56% and 31% too dense in rev-vdW-DF2, though slow sticking may limit the measured ones. Against 2 measured falls of binding with coverage on Ru, the mean absolute error was 0.18 eV (41% of the mean size) in rev-vdW-DF2, 0.15 (34%) in r²SCAN+rVV10, 0.18 (40%) in optB88-vdW and 0.07 (16%) in RPBE. So rev-vdW-DF2 met our pass mark (20% in the layers, and 0.2 eV and 50% in the falls). No measured case was of a large ligand, or on Mo or a compound.", "For 42 random fragments and faces, a search twice as long from another seed differed by 0.010 eV a copy on average over 216 counts (4% of their mean change with coverage), and 0.24 at worst, where no atom of the slab had moved by over 0.8 Å. Where one had, it was 0.037 eV a copy on average over 69 counts (11% of their mean change with coverage), and 0.23 at worst.", "In 54 random cases with no spin in the narrower cells, VASP's r²SCAN+rVV10 gave the changes in a copy's mean energy with coverage within 0.011 eV of this program's on average (2.4% of their mean size), and 0.05 eV at worst."], "search": "At each count the learned potential PET-MAD began 80 to 96 relaxations, of ordered and random arrangements and of changes to the lowest. Another learned potential also ranked the lowest, with short anneals. DFT relaxed up to 5 of each count, and a lower one may exist.", "reaction": "5 CH4(g) → (Cp)* + 7.5 H2(g)", "how_to_read": "A further copy's energy is the mean for those added since the row before. Structures have z from the clean slab's highest atom, and leave out H. Distances between copies leave out H.", "clean_face_in_rev-vdW-DF2": {"sides_Å": [[11.35, 0.0], [-5.67, 9.83]], "repeats_of_its_smallest_cell": 9, "work_function_eV": 5.15, "highest_atoms_Å": "Si 0.03 2.17 -1.44; Si -1.86 5.44 -1.44; Si -3.75 8.72 -1.44; Si 3.81 2.17 -1.44; Si 1.92 5.44 -1.44; Si 0.03 8.72 -1.44; Si 7.59 2.17 -1.44; Si 5.70 5.44 -1.44; Si 3.81 8.72 -1.44; Co 1.92 1.08 -0.68; Co 0.03 4.35 -0.68; Co -1.86 7.63 -0.68; Co 5.70 1.08 -0.68; Co 3.81 4.35 -0.68; Co 1.92 7.63 -0.68; Co 9.48 1.08 -0.68; Co 7.59 4.35 -0.68; Co 5.70 7.63 -0.68; Si 11.37 -0.01 0.00; Si 9.48 3.26 0.00; Si 7.59 6.54 0.00; Si 3.80 -0.01 0.00; Si 1.91 3.26 0.00; Si 0.02 6.54 0.00; Si 7.59 -0.01 0.00; Si 5.70 3.26 0.00; Si 3.80 6.54 0.00"}, "layers": [{"copies": 1, "per_nm²": 0.9, "each_further_copy_eV": {"rev-vdW-DF2": 5.4, "r²SCAN+rVV10": 5.89, "optB88-vdW": 5.47, "RPBE": 6.96, "range": "1.56 eV, 26% of their mean size (0.49 eV without RPBE)", "signs": "agree"}, "in_rev-vdW-DF2": {"copies_by_their_bonds": {"C to 1 Co and 1 Si (×2); C to 1 Si": 1}, "bonds_to_the_slab_Å": {"C–Co": "2.12 to 2.31", "C–Si": "1.97 to 2.41"}, "mean_bader_charge_e": -0.67, "work_function_eV": 4.47, "largest_move_of_a_slab_atom_Å": 0.31, "structure_Å": "C 7.12 2.79 2.47; C 7.46 1.47 2.39; C 6.35 0.71 1.81; C 5.25 1.64 1.63; C 5.76 3.01 1.98"}}, {"copies": 2, "per_nm²": 1.8, "each_further_copy_eV": {"rev-vdW-DF2": 5.55, "r²SCAN+rVV10": 6.13, "optB88-vdW": 5.59, "RPBE": 7.18, "range": "1.63 eV, 27% of their mean size (0.58 eV without RPBE)", "signs": "agree"}, "mean_of_all_copies_eV": {"rev-vdW-DF2": 5.47, "r²SCAN+rVV10": 6.01, "optB88-vdW": 5.53, "RPBE": 7.07}, "in_rev-vdW-DF2": {"copies_by_their_bonds": {"C to 1 Co; C to 1 Co and 1 Si; C to 1 Si": 1, "C to 1 Co and 1 Si (×2); C to 1 Si": 1}, "bonds_to_the_slab_Å": {"C–Co": "2.09 to 2.30", "C–Si": "1.98 to 2.41"}, "to_the_nearest_other_copy_Å": "3.99", "mean_bader_charge_e": -0.74, "work_function_eV": 4.09, "largest_move_of_a_slab_atom_Å": 0.32, "structure_Å": "C 8.77 5.70 2.40; C 9.72 4.72 2.49; C 9.21 3.45 1.96; C 7.78 3.73 1.60; C 7.55 5.16 1.78; C 3.29 9.33 2.50; C 3.60 8.01 2.42; C 2.49 7.27 1.81; C 1.42 8.22 1.61; C 1.94 9.58 1.97"}}, {"copies": 3, "per_nm²": 2.7, "each_further_copy_eV": {"rev-vdW-DF2": 5.68, "r²SCAN+rVV10": 6.32, "optB88-vdW": 5.66, "RPBE": 7.51, "range": "1.85 eV, 29% of their mean size (0.66 eV without RPBE)", "signs": "agree"}, "mean_of_all_copies_eV": {"rev-vdW-DF2": 5.54, "r²SCAN+rVV10": 6.11, "optB88-vdW": 5.57, "RPBE": 7.22}, "in_rev-vdW-DF2": {"copies_by_their_bonds": {"C to 1 Co (×2); C to 1 Si": 2, "C to 1 Co and 1 Si; C to 1 Si (×2)": 1}, "bonds_to_the_slab_Å": {"C–Co": "2.09 to 2.28", "C–Si": "1.97 to 2.37"}, "to_the_nearest_other_copy_Å": "3.52 to 3.80", "mean_bader_charge_e": -0.94, "work_function_eV": 3.95, "largest_move_of_a_slab_atom_Å": 0.31, "structure_Å": "C 11.12 1.32 2.61; C 10.49 2.51 2.59; C 9.26 2.47 1.77; C 9.11 0.98 1.39; C 10.44 0.30 1.78; C 3.28 2.78 2.44; C 4.60 2.44 2.53; C 5.45 3.49 1.96; C 4.48 4.60 1.59; C 3.14 4.09 1.80; C -3.97 7.89 2.52; C -3.51 6.62 1.94; C -2.07 6.88 1.59; C -1.80 8.28 1.81; C -3.00 8.84 2.44"}}, {"copies": 4, "per_nm²": 3.6, "mean_of_all_copies_eV": {"rev-vdW-DF2": 5.55, "r²SCAN+rVV10": 6.15, "optB88-vdW": 5.52, "RPBE": 7.28}, "in_rev-vdW-DF2": {"copies_by_their_bonds": {"C to 1 Si (×3)": 1, "C to 1 Co; C to 1 Co and 1 Si; C to 1 Si": 1, "C to 1 Si": 1, "C to 1 Co; C to 1 Si (×2)": 1}, "bonds_to_the_slab_Å": {"C–Co": "2.04 to 2.27", "C–Si": "1.95 to 2.41"}, "to_the_nearest_other_copy_Å": "3.28 to 3.47", "mean_bader_charge_e": -1.09, "work_function_eV": 4.11, "largest_move_of_a_slab_atom_Å": 0.89, "structure_Å": "C 5.11 5.99 2.42; C 5.84 4.85 2.41; C 5.16 3.76 1.65; C 3.68 4.28 1.58; C 3.85 5.83 1.65; C 1.57 -0.78 2.48; C 2.86 -0.33 2.43; C 2.89 1.02 1.89; C 1.53 1.43 1.69; C 0.64 0.25 1.99; C 2.23 9.83 1.90; C 2.64 11.09 2.58; C 1.64 11.49 3.42; C 0.56 10.53 3.35; C 0.90 9.54 2.47; C -1.07 6.24 2.56; C -1.70 5.05 2.56; C -0.90 3.99 1.90; C 0.42 4.69 1.55; C 0.26 6.18 1.91"}}, {"copies": 5, "per_nm²": 4.5, "mean_of_all_copies_eV": {"rev-vdW-DF2": 5.93, "r²SCAN+rVV10": 6.52, "optB88-vdW": 5.9, "RPBE": 7.62}, "in_rev-vdW-DF2": {"copies_by_their_bonds": {"C to 1 Si": 3, "C to 1 Si (×3)": 1, "C to 1 Co and 1 Si (×4); C to 1 Si": 1}, "bonds_to_the_slab_Å": {"C–Co": "2.14 to 2.27", "C–Si": "1.94 to 2.19"}, "to_the_nearest_other_copy_Å": "3.08 to 3.38", "mean_bader_charge_e": -1.07, "work_function_eV": 3.94, "largest_move_of_a_slab_atom_Å": 0.7, "structure_Å": "C 0.79 6.09 1.53; C 1.02 4.58 1.76; C 2.06 4.60 2.83; C 2.73 5.78 2.84; C 2.20 6.70 1.80; C 4.30 2.49 2.58; C 4.90 2.26 3.78; C 5.96 3.23 3.96; C 6.01 4.05 2.87; C 4.96 3.64 1.91; C 1.62 9.15 4.07; C 0.32 8.66 3.64; C 0.05 9.16 2.41; C 1.16 10.04 1.96; C 2.14 9.93 3.08; C -5.64 8.98 1.49; C -4.92 7.69 1.52; C -3.39 7.93 1.46; C -3.20 9.47 1.57; C -4.59 10.14 1.40; C -2.26 3.41 1.88; C -1.39 2.48 2.65; C -1.00 3.07 3.82; C -1.51 4.43 3.84; C -2.21 4.66 2.70"}}, {"copies": 6, "per_nm²": 5.4, "mean_of_all_copies_eV": {"rev-vdW-DF2": 6.03, "r²SCAN+rVV10": 6.61, "optB88-vdW": 5.95, "RPBE": 7.75}, "in_rev-vdW-DF2": {"copies_by_their_bonds": {"C to 1 Si": 6}, "bonds_to_the_slab_Å": {"C–Si": "1.94 to 1.97"}, "to_the_nearest_other_copy_Å": "3.03", "mean_bader_charge_e": -0.61, "work_function_eV": 4.24, "largest_move_of_a_slab_atom_Å": 0.92, "structure_Å": "C -2.70 6.66 1.86; C -1.50 7.14 2.58; C -1.87 7.56 3.82; C -3.31 7.45 3.95; C -3.81 6.94 2.80; C 1.08 0.11 1.86; C 2.29 0.58 2.58; C 1.93 1.01 3.81; C 0.49 0.91 3.96; C -0.02 0.40 2.80; C 4.07 6.60 1.91; C 4.37 7.49 3.07; C 3.28 7.57 3.89; C 2.21 6.79 3.31; C 2.65 6.21 2.16; C 5.95 3.32 1.91; C 6.26 4.21 3.08; C 5.17 4.30 3.88; C 4.09 3.52 3.31; C 4.54 2.94 2.16; C -1.92 3.67 2.79; C -1.43 4.18 3.95; C 0.02 4.29 3.82; C 0.39 3.87 2.59; C -0.81 3.39 1.86; C 7.85 0.05 1.91; C 6.43 -0.34 2.16; C 5.99 0.23 3.31; C 7.06 1.02 3.89; C 8.15 0.94 3.08"}}], "denser_layers": "With 7 copies PET-MAD's relaxations left no such layer: two copies came within bonding distance (49 starts); a copy rose out of contact with the slab (15 starts). DFT didn't try that count. So the last row is where the search ended, and a real layer may saturate before or after it.", "unevenness": "In rev-vdW-DF2 these counts lie above patches of a thinner and a denser layer: 5 (0.47 eV a cell). Either the copies gather into islands, or the denser layer rebuilds the face, or the cell or the search missed a lower arrangement.", "whether_the_methods_agree_on_further_copies": {"margin_eV": 0.05, "on_each_member's_sign": {"agree": 3, "disagree": 0}, "on_each_pair's_order": {"agree": 3, "disagree": 0}}, "doubts": ["Some of these results are doubtful; see the notes after them."], "notes_on_the_results": {"doubts": ["With 4, 6 in the cell, atoms of the slab move by up to 0.9 Å, which the listed structures don't show. So those energies include a lifting of atoms or a rebuilding of the face, which wasn't searched for itself. They can lie several eV a cell above the lowest, so no further copy's energy is listed between such a row and the next.", "With 4, 5, 6 in the cell, the slab's top atoms have slid sideways together, by up to 0.8 Å. Whether a thicker slab would do so wasn't tested."]}, "run_times": ["a search for a fragment's layers with the learned potential PET-MAD (198 atoms): 6,015 s on 16 vCPUs (Intel Xeon).", "anneals by molecular dynamics, and relaxations with a learned potential, and not DFT, 6 runs (118 to 168 atoms): 41 to 113 s each on one shared H100.", "relaxations with a learned potential, and not DFT, 6 runs (118 to 168 atoms): 2 to 4 s each on one shared H100.", "rev-vdW-DF2 relaxation of a slab in our DFT code, 27 runs (108 to 168 atoms): 32 to 440 s each on 16 vCPUs (AMD EPYC, Intel Xeon).", "rev-vdW-DF2 single point on a slab in our DFT code, with a search for lower electronic states, 8 runs (108 to 168 atoms): 27 to 532 s each on 16 vCPUs (AMD EPYC).", "r²SCAN+rVV10 single point on a slab in our DFT code, with a search for lower electronic states, 7 runs (108 to 168 atoms): 159 to 313 s each on 16 vCPUs (AMD EPYC, Intel Xeon).", "optB88-vdW single point on a slab in our DFT code, with a search for lower electronic states, 7 runs (108 to 168 atoms): 43 to 95 s each on 16 vCPUs (AMD EPYC).", "RPBE single point on a slab in our DFT code, with a search for lower electronic states, 7 runs (108 to 168 atoms): 38 to 73 s each on 16 vCPUs (AMD EPYC)."]}